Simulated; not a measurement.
{"step": "Si3H8* + Cl* → SiH3SiH2SiH2* + HCl*", "covered_by": "Cl*, 10 in the cell, or 8.5 a nm²", "face": "CoSi(100)", "about": "Part of a network of reactions for the thermal atomic layer deposition of CoSi on itself. The slab was cut from the crystal at rev-vdW-DF2's lattice (a = 4.419 Å), and is 7.5 Å thick, with its lowest 50% of atoms held and Co and Si outermost. In rev-vdW-DF2 it had the lowest surface energy, by only 1 to 3%, of 29 endings of 6 low-index faces that aren't polar, each in its smallest cell, at chemical potentials midway between those of the film's equilibria with its two neighbouring solids. In rev-vdW-DF2's tests of this slab with Cl, CO and an adatom, a finer k-mesh than the energies' moved an energy of adsorption by up to 0.008 eV (0.5%), a wider cell (where the site was the same) by 0.005 eV (0.3%), and more held layers by 0.01 eV (0.7%), where the percentages are of those energies' mean size. The clean slab has no moment in rev-vdW-DF2, but r²SCAN+rVV10 has a magnetic state that is 20 meV an atom lower, which isn't used.", "method": "Plane-wave PAW DFT in our DFT code. rev-vdW-DF2 made the structures and vibrations, from starts that learned potentials proposed, and r²SCAN+rVV10, optB88-vdW and RPBE are single points on those structures. optB88-vdW is close kin to rev-vdW-DF2, so their agreement shows little. RPBE has no dispersion, so it binds large fragments too weakly, to the slab and to each other. A star marks what is adsorbed. Energies are electronic, with no zero-point energy unless they say so. PET-MAD ran with D3 dispersion. The slab is Co48Si48, with its lowest 48 atoms held, in a cell of 1.17 nm² by 27.5 Å, with a dipole correction. Its k-mesh is 2×2 shifted for structures and 3×3 for energies, which are extrapolated from a Gaussian smearing of 0.2 eV. Each energy had a search for lower electronic states. rev-vdW-DF2's also tested for a magnet, and the other methods have spin only where it found one. In a bond or a structure the slab's atoms are marked (s) and the layer's (l), and z is from the slab's highest atom under the layer alone. Atoms count as bonded within 1.22 times the sum of their covalent radii plus 0.1 Å, and hollows of different stacking aren't told apart. Wavenumbers are with the slab held still, so by the reduced mass the stretch of a bond to one of its atoms is too low, by up to about half where that atom is much the lighter. The layer is held still too, so the stretch of a heavy atom's bond to one of its light atoms can be several times too low. The layer's copies are spectators, and whatever the equation names is added to them. Every structure has that same count, which stay whole on the slab but are arranged anew, and its energy is taken against the layer alone, as its own search arranged it, which needn't be the lowest way. What is added can squeeze the spectators into the rest of a small cell, which can cost more than on a wide face at this coverage. Only a metal atom that is added, bare or in a complex, may bond to spectators, and not if one of its ligands is their like. Any other bond to one counts as another species, and so as another step. Whether such a layer would form, or last at a process's temperature, isn't tested here. Each reactant and product is at its lowest found, in a cell of its own with the whole layer. But Si3H8* was sought by landing the free molecule, so a lower form may lie behind a barrier. A path may pass through such a form, and the values still count from the given one.", "the_layer_alone_in_rev-vdW-DF2": {"copies_by_their_bonds": {"Cl to 1 Co and 1 Si": 8, "Cl to 1 Si": 2}, "it_rebuilds_the_face": "It moves atoms of the slab by up to about 1.1 Å."}, "search": "The learned potential PET-MAD began 18 scans and 40 guesses with the bonds half made, tried tops in 112 further arrangements of the spectators, and refined the lowest. DFT tried 2 of its lowest paths, and a lower one may exist. Moves between sites, of the spectators too, are taken to be faster than the step.", "known_errors": ["Against 15 barriers of small molecules on Ru, Rh, Ir and NiAl, derived from measurements (three are those of functionals that match molecular beams, one of them RPBE), the mean absolute error was 0.41 eV (46% of the mean size) in rev-vdW-DF2, 0.50 (55%) in r²SCAN+rVV10, 0.35 (39%) in optB88-vdW and 0.16 (18%) in RPBE. On average rev-vdW-DF2 put the 7 from the gas 0.56 eV (77%) too low, the 5 splittings on the surface 0.29 eV (31%) too low and the 3 recombinations 0.28 eV (22%) too high. In rev-vdW-DF2, 29 differences between them of over 0.2 eV (0.87 on average) were 58% off, and 86% had the right sign. So rev-vdW-DF2 missed our pass mark (0.2 eV and 25%, with differences under 50% off and 85% right in sign). RPBE met it. Trends between faces are barely tested. No measured case had a halogen, a precursor or a large ligand, or was on Mo or a silicide.", "That check is of clean faces. Among spectators only two values were checked, water's binding among O on Ru and CO's barrier to burning among O on Rh (with 0.44 of a layer, against the measured 0.5), and the mean absolute error was 0.18 eV (20% of the mean size) in rev-vdW-DF2, 0.33 (37%) in r²SCAN+rVV10, 0.18 (21%) in optB88-vdW and 0.27 (30%) in RPBE. These are too few for a pass.", "A lower arrangement may exist. A fragment that is no step's reactant has seldom had such a start.", "Of 161 random states and tops on covered faces, a search twice as long from another seed found one lower by over 0.1 eV for 29 (18%), by 1.12 eV at most, and only a higher one for 25. It found one for 1 of the 2 that had none.", "In 14 random cases with no spin in the narrower cells, VASP's r²SCAN+rVV10 gave the saddles' heights over their two ends within 0.008 eV of this program's on average (1.0% of their mean size), and 0.04 eV at worst."], "outcome": "The top is a saddle that was converged on DFT's forces, with a negative curvature along its mode. DFT relaxations from its two sides gave the structures before and after it. Those could stop at 0.05 eV/Å, so either may be a shelf and no true minimum.", "top_above_the_reactants_eV": {"clean": {"rev-vdW-DF2": 1.16, "r²SCAN+rVV10": 1.35, "optB88-vdW": 1.15, "RPBE": 1.2}}, "reaction_energy_eV": {"covered": {"rev-vdW-DF2": 0.24, "r²SCAN+rVV10": 0.25, "optB88-vdW": 0.42, "RPBE": 0.59, "range": "0.35 eV, 93% of their mean size (0.18 eV without RPBE)", "signs": "agree"}}, "rise_of_the_top_from_the_clean_face_eV": {"rev-vdW-DF2": 5.28, "r²SCAN+rVV10": 5.87, "optB88-vdW": 5.09, "RPBE": 5.86, "range": "0.78 eV, 14% of their mean size (0.78 eV without RPBE)", "signs": "agree"}, "rates": {"about": "By transition-state theory, at kT/h over the highest in free energy of the top and the two sides, with no tunnelling, diffusion or count of equivalent paths. Where two fragments meet, a constant is per site, and is to be multiplied by both coverages. The adsorbate's atoms vibrate harmonically on a rigid slab, with imaginary modes and those under 50 cm⁻¹ raised to that, which understates the entropy of what is loosely bound. They leave out the layer's own vibrations and the entropy of its arrangements.", "°C": [200, 300, 400]}, "in_rev-vdW-DF2": {"apart": {"Si3H8*": "it lies clear of the slab", "Cl*": "Cl to 1 Co and 1 Si", "HCl*": "it lies clear of the slab", "SiH3SiH2SiH2*": "Si to 1 Co and 1 Si; H to 1 Co"}, "along_the_path": {"before": {"eV_against_the_top_on_the_structures_mesh": -1.1, "parting_Si8–H11_Å": 1.61, "forming_H11–Cl12_Å": 2.94, "bonded": "Si to 1 Co; H to 1 Co; Cl to 1 Si"}, "top": {"eV_against_the_top_on_the_structures_mesh": 0.0, "parting_Si8–H11_Å": 2.11, "forming_H11–Cl12_Å": 1.52, "bonded": "Si to 1 Co; Cl to 1 Si"}, "after": {"eV_against_the_top_on_the_structures_mesh": -1.06, "parting_Si8–H11_Å": 6.3, "forming_H11–Cl12_Å": 1.31, "bonded": "Si to 1 Co and 1 Si; H to 1 Si"}}, "at_the_top": {"bonds_to_the_slab_Å": {"Si8–Co(s)": [2.39], "Cl12–Si(s)": [2.51]}, "own_bonds_Å": {"Si1–H2": 1.49, "Si1–H3": 1.49, "Si1–H4": 1.5, "Si1–Si5": 2.35, "Si5–H6": 1.51, "Si5–H7": 1.5, "Si5–Si8": 2.37, "Si8–H9": 1.49, "Si8–H10": 1.5, "H11–Cl12": 1.52}, "bader_charge_e": -0.05, "bader_charges_e": {"Si1": 1.99, "Si5": 1.28, "Si8": 1.35, "Cl12": -0.39}, "work_function_eV": {"the_layer_alone": 5.66, "with_it": 5.91}, "wavenumbers_cm-1": "832i 45 54 90 102 124 132 139 157 201 224 275 339 370 450 480 487 526 627 657 680 706 740 847 891 916 919 934 976 2080 2128 2138 2143 2157 2159 2172", "to_the_nearest_spectators_Å": ["H9–Cl(l) 2.52", "H3–Cl(l) 2.98", "Cl12–Cl(l) 3.04"]}}, "notes": ["Si3H8* is bound differently on the clean face (Si to 1 Co; H to 1 Co (×3); Si to 1 Co and 1 Si (×2)), so the two faces' values are of unlike states.", "HCl* is bound differently on the clean face (Cl to 1 Co), so the two faces' values are of unlike states."], "doubts": ["Some of these results are doubtful; see the notes after them."], "notes_on_the_results": {"doubts": ["Si3H8*, with the layer, moves an atom of the slab by about 1.15 Å, so it doesn't simply lie on the face as that was cut.", "On PET-MAD 45 of 112 starts of Si3H8* broke up, so it may split where it reaches the slab, as most of those starts put it in a ready hole in the layer. Its state is only the lowest that stayed whole.", "In rev-vdW-DF2 2 of 4 starts of Si3H8* on the clean face didn't stay as they were. The lowest of those became SiH3SiH2SiH2* + H*, 0.19 eV above the given state, which may be short-lived.", "On PET-MAD 58 of 112 starts of Si3H8* on the clean face broke up, so it may split as it lands. Its state is only the lowest that stayed whole.", "Cl*, with the layer, moves an atom of the slab by about 1.21 Å, so it doesn't simply lie on the face as that was cut.", "HCl*, with the layer, moves an atom of the slab by about 1.15 Å, so it doesn't simply lie on the face as that was cut.", "SiH3SiH2SiH2*, with the layer, moves an atom of the slab by about 1.16 Å, so it doesn't simply lie on the face as that was cut.", "In rev-vdW-DF2 1 of 3 starts of SiH3SiH2SiH2* on the clean face didn't stay as they were. The lowest of those became SiH3SiHSiH2* + H*, 0.14 eV above the given state, which may be short-lived.", "The top, with the layer, moves an atom of the slab by about 1.17 Å, so it doesn't simply lie on the face as that was cut."]}, "run_times": ["a search for a fragment's layers with the learned potential PET-MAD (114 atoms): 3,923 s on 16 vCPUs (AMD EPYC).", "anneals by molecular dynamics, and relaxations with a learned potential, and not DFT (106 atoms): 85 s on one shared H100.", "relaxations with a learned potential, and not DFT (106 atoms): 1 s on one shared H100.", "rev-vdW-DF2 relaxation of a slab in our DFT code, 5 runs (106 atoms): 100 to 217 s each on 16 vCPUs (AMD EPYC).", "rev-vdW-DF2 single point on a slab in our DFT code, with a search for lower electronic states, 4 runs (106 to 118 atoms): 41 to 1,283 s each on 16 vCPUs (AMD EPYC).", "a search for a fragment's poses with the learned potential PET-MAD (107 atoms): 1,563 s on 16 vCPUs (AMD EPYC).", "a search for a step's saddles with the learned potential PET-MAD, 2 runs (108 to 118 atoms): 1,696 to 3,711 s each on 16 vCPUs (AMD EPYC, Intel Xeon).", "a search for a fragment's poses among spectators with the learned potential PET-MAD (117 atoms): 1,541 s on 16 vCPUs (Intel Xeon).", "rev-vdW-DF2 search for a saddle and its ends in our DFT code, with the learned potential PET-MAD choosing the steps (118 atoms): 999 s on 16 vCPUs (AMD EPYC).", "r²SCAN+rVV10 single point on a slab in our DFT code, with a search for lower electronic states, 2 runs (106 to 118 atoms): 178 to 275 s each on 16 vCPUs (AMD EPYC).", "optB88-vdW single point on a slab in our DFT code, with a search for lower electronic states, 2 runs (106 to 118 atoms): 61 to 95 s each on 16 vCPUs (AMD EPYC).", "RPBE single point on a slab in our DFT code, with a search for lower electronic states, 2 runs (106 to 118 atoms): 51 to 65 s each on 16 vCPUs (AMD EPYC).", "rev-vdW-DF2 force constants of an adsorbate by finite differences in our DFT code, 2 runs (118 atoms): 541 to 709 s each on 16 vCPUs (AMD EPYC)."]}